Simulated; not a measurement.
{"series": "Al(N(CH3)2)2Cl*, on the clean faces of conductors", "what_changes": "the face", "about": "These values are gathered from the members' own records, and the series may have further members that aren't given here. A pair of members is compared in the methods that have both. The methods disagree on it if two put it in opposite orders, each by more than any stated margin, and it's otherwise too close to tell if one is within that margin. Signs are counted likewise. A percentage is null where the mean size is within the margin. Agreement between methods doesn't show that they're right.", "quantities": [{"quantity": "the energy of Al(N(CH3)2)2Cl(g) → Al(N(CH3)2)2Cl*, in eV", "methods_and_checks": ["Plane-wave PAW DFT. rev-vdW-DF2 made the structures and vibrations, from starts that learned potentials proposed, and r²SCAN+rVV10, optB88-vdW and RPBE are single points on those structures. optB88-vdW is close kin to rev-vdW-DF2, so their agreement shows little, and RPBE has no dispersion, so it binds large fragments too weakly. A star marks what is adsorbed. Each fragment is alone in its cell on a clean face, where a film that grows is crowded and rough. Energies are electronic, with no zero-point energy unless they say so. Against 9 binding energies of H, O and small molecules on Ru, Rh and Ir, derived from measurements, the mean absolute error was 0.33 eV (29% of the mean size) in rev-vdW-DF2, 0.49 (43%) in r²SCAN+rVV10, 0.33 (29%) in optB88-vdW and 0.29 (25%) in RPBE. In rev-vdW-DF2, all of them were too strong. RPBE's error is mostly that of NH₃ and two alkanes, which it binds too weakly or not at all. In rev-vdW-DF2, 7 differences between them of over 0.2 eV (0.61 on average) were 25% off, and 100% had the right sign. So rev-vdW-DF2 missed our pass mark (0.2 eV and 25%, with differences under 50% off and 85% right in sign). Trends between faces are barely tested. No measured case had a halogen, a precursor or a large ligand, or was on Mo or a compound. In all 26 whole reactions that were checked against tabulated enthalpies (of metal halides, carbonyls and RuO₄), all four methods put the way from the gaseous precursor to the film too far uphill, by a mean 1.6 to 1.9 eV a molecule (47% to 57% of the mean size). Their spread doesn't show this error, and how it's shared among the steps is unknown."], "members": [{"member": "Al₃Sc(111)", "rev-vdW-DF2": -2.13, "r²SCAN+rVV10": -2.24, "optB88-vdW": -2.22, "RPBE": -0.58}, {"member": "Al₃Ta(110)", "rev-vdW-DF2": -3.11, "r²SCAN+rVV10": -3.32, "optB88-vdW": -3.13, "RPBE": -1.56}, {"member": "Al₃Ti(110)", "rev-vdW-DF2": -2.83, "r²SCAN+rVV10": -3.0, "optB88-vdW": -2.85, "RPBE": -1.31}, {"member": "CoAl(110)", "rev-vdW-DF2": -2.62, "r²SCAN+rVV10": -2.7, "optB88-vdW": -2.74, "RPBE": -0.98}, {"member": "D0₂₃-ZrAl₃(110)", "rev-vdW-DF2": -3.01, "r²SCAN+rVV10": -3.19, "optB88-vdW": -3.02, "RPBE": -1.5}, {"member": "IrAl(110)", "rev-vdW-DF2": -2.98, "r²SCAN+rVV10": -3.19, "optB88-vdW": -3.14, "RPBE": -1.32}, {"member": "NiAl(100)", "rev-vdW-DF2": -3.57, "r²SCAN+rVV10": -3.81, "optB88-vdW": -3.68, "RPBE": -1.98}, {"member": "NiAl(110)", "rev-vdW-DF2": -2.66, "r²SCAN+rVV10": -2.87, "optB88-vdW": -2.78, "RPBE": -1.04}, {"member": "Ni₂Al₃(10-11)", "rev-vdW-DF2": -3.38, "r²SCAN+rVV10": -3.58, "optB88-vdW": -3.48, "RPBE": -1.9}, {"member": "RhAl(110)", "rev-vdW-DF2": -2.75, "r²SCAN+rVV10": -2.94, "optB88-vdW": -2.9, "RPBE": -1.11}, {"member": "RuAl(100)", "rev-vdW-DF2": -3.19, "r²SCAN+rVV10": -3.37, "optB88-vdW": -3.27, "RPBE": -1.59}, {"member": "RuAl(110)", "rev-vdW-DF2": -2.97, "r²SCAN+rVV10": -3.32, "optB88-vdW": -2.98, "RPBE": -1.13}, {"member": "γ-TiAl(110)", "rev-vdW-DF2": -2.84, "r²SCAN+rVV10": -3.04, "optB88-vdW": -2.88, "RPBE": -1.4}, {"member": "η₂-CuAl(001)", "rev-vdW-DF2": -3.23, "r²SCAN+rVV10": -3.37, "optB88-vdW": -3.4, "RPBE": -1.61}, {"member": "θ-CuAl₂(001)", "rev-vdW-DF2": -2.8, "r²SCAN+rVV10": -3.05, "optB88-vdW": -2.89, "RPBE": -1.32}, {"member": "θ-CuAl₂(101)", "rev-vdW-DF2": -2.47, "r²SCAN+rVV10": -2.8, "optB88-vdW": -2.55, "RPBE": -0.9}], "agreement": {"margin": 0.05, "all methods but RPBE": {"on_each_member's_sign": {"agree": 16, "disagree": 0}, "on_each_pair's_order": {"agree": 102, "disagree": 2, "too_close_to_tell": 16}}, "all methods": {"on_each_member's_sign": {"agree": 16, "disagree": 0}, "on_each_pair's_order": {"agree": 95, "disagree": 8, "too_close_to_tell": 17}}, "r²SCAN+rVV10 against rev-vdW-DF2": {"on_each_member's_sign": {"agree": 16, "disagree": 0}, "on_each_pair's_order": {"agree": 105, "disagree": 1, "too_close_to_tell": 14}, "mean_difference": -0.203, "mean_absolute_difference_as_percent_of_the_mean_size": 7.0, "mean_absolute_difference_in_changes_between_members_as_percent_of_their_mean_size": 18.7}, "optB88-vdW against rev-vdW-DF2": {"on_each_member's_sign": {"agree": 16, "disagree": 0}, "on_each_pair's_order": {"agree": 108, "disagree": 0, "too_close_to_tell": 12}, "mean_difference": -0.0856, "mean_absolute_difference_as_percent_of_the_mean_size": 2.9, "mean_absolute_difference_in_changes_between_members_as_percent_of_their_mean_size": 15.2}, "RPBE against rev-vdW-DF2": {"on_each_member's_sign": {"agree": 16, "disagree": 0}, "on_each_pair's_order": {"agree": 102, "disagree": 4, "too_close_to_tell": 14}, "mean_difference": 1.58, "mean_absolute_difference_as_percent_of_the_mean_size": 54.4, "mean_absolute_difference_in_changes_between_members_as_percent_of_their_mean_size": 25.5}}}]}